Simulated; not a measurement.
{"material": "R-3m Sb(0001) on P6₃/mmc Ta₂AlC(0001)", "family": "joints between two conductors", "design": {"substrate": "Ta2AlC", "film": "Sb", "fit": 1}, "method": "One abrupt interface between two stoichiometric slabs in vacuum, at 0 K, with the film strained to the substrate. Indices are on the axes of each space group's standard setting. Each crystal was relaxed beforehand in r²SCAN+rVV10 in VASP. The learned potential PET-MAD ranked its faces and endings, and with D3 chose the arrangement, and but for magnetic metals and some other magnets set the film's thinning and inner displacements and each slab's far face, which DFT holds as they are. r²SCAN+rVV10 in our DFT code (PAW, 480 eV, dipole correction) relaxed up to 6 Å on each side of the interface, and the same atoms of each slab alone, for up to three pairs of endings. The values are those of the pair with the highest work of separation less the cost of its two cuts, which is the potential's less what the bare slabs gain in DFT.", "check_against_measurements": {"summary": "The works were compared with published values for 30 pairs. The 6 pairs of solid elements, whose values rest on estimated surface energies, were 0.27 J/m² off (root mean square), but the 24 of a metal on a carbide, nitride or boride, mostly measured as liquid drops and then raised by 28% (the median by which the solid metals' calculated surface energies exceed their liquids' measured surface tensions), were 1.3 J/m² too high on average, and their differences hardly beat predicting none (1.15 against 1.26 J/m²). The work functions of 41 faces, nearly all of elements, were 0.31 eV off, and 0.11 eV too low on average. Works between other compounds, and the distance, are unchecked. About a fifth of the library was added after this comparison: most of its magnets, ordered alloys and semimetals, every crystal of over 24 atoms, and those with Pr, Nd or a noble gas.", "properties": {"work of separation": {"bar": "missed, with an error in a change of 1.18 J/m², against a bar of 0.45 and 1.44 for predicting no change", "least_change_taken_as_resolved": "1.45 J/m²"}, "contact potential": {"bar": "missed, with an error in a change of 0.41 eV, against a bar of 0.30 and 0.82 for predicting no change", "least_change_taken_as_resolved": "0.45 eV"}}}, "warnings": ["Nothing tests how far the two crystals would react in time, or whether this interface could be grown. Other faces, endings or oxygen contents can give very different values."], "caution": "Some of these results are doubtful; see the notes after them.", "substrate": {"formula": "Ta2AlC", "space_group": "P6_3/mmc", "lattice_lengths_A": [3.068, 3.068, 13.912], "face": "(0001)", "cells_in_the_ending": 1, "outer_planes_before_relaxing": "Ta, C at 1.3 Å, Ta at 2.5 Å", "on_the_relaxed_bare_face": "each element's outermost atom lies at a depth of 0.0 Å for Ta, 1.2 Å for C and 4.7 Å for Al", "bare_work_function_eV": 5.15}, "film": {"formula": "Sb", "space_group": "R-3m", "lattice_lengths_A": [4.33, 4.33, 11.337], "face": "(0001)", "cells_in_the_ending": 1, "outer_planes_before_relaxing": "Sb, Sb at 1.5 Å", "note": "The lattice lengths are the unstrained crystal's, and the bare levels the strained film's.", "bare_work_function_eV": 4.03}, "fit": "7 cells of Sb(0001) on 13 of Ta₂AlC(0001), with [5-4-10] along [7-5-20], in 106.0 Å² and 160 atoms; the film is strained by −3.4% and −3.4% in the plane and +4.8% along its normal", "values": {"work_of_separation_J_per_m2": 2.09, "shortest_distance_across_A": 2.71, "contact_potential_eV": -1.12}, "standard_errors": {}, "definitions": {"work_of_separation_J_per_m2": "The energy to part the interface into two relaxed slabs, with the film still strained.", "shortest_distance_across_A": "The shortest distance between an atom of the substrate and one of the film.", "contact_potential_eV": "The film's work function less the substrate's, on the bare faces that join."}, "search": ["the learned potential PET-MAD, with D3's dispersion, relaxed 32 placings of 2 pairs of endings, and has a work of separation of 2.25 J/m² for this one", "Ta₂AlC ends, before relaxing and in one cell of its face, in Ta, C at 1.3 Å, Ta at 2.5 Å", "Sb ends, before relaxing and in one cell of its face, in Sb, Sb at 1.5 Å"], "other_endings": ["in the same DFT with Ta₂AlC ending in Al, Ta at 2.2 Å, which ranks 0.94 J/m² behind: contact potential −0.28 eV and work of separation 1.24 J/m², with a bare work function of 4.31 eV for Ta₂AlC and Sb–Al nearest across (its joined cell's furthest atom, of Sb, moved 0.35 Å)"], "bonding": "shortest distance across 2.71 Å (Sb–Ta, the film's atom first); contacts within 1.17 times their covalent radii and 0.7 Å of both atoms' shortest: Sb–Ta 17.9 per nm² at 2.71–3.29 Å", "structure": {"cell_A": [[-3.068, 10.627, 0.0], [-7.67, -7.97, 0.0], [0.0, 0.0, 40.96]], "symbols": "Al Ta C Ta Al Ta C Ta Al Ta C Ta Al Ta C Ta Al Ta C Ta Al Ta C Ta Al Ta C Ta Al Ta C Ta Al Ta C Ta Al Ta C Ta Al Ta C Ta Al Ta C Ta Al Ta C Ta Al Ta C Ta Al Ta C Ta Al Ta C Ta Al Ta C Ta Al Ta C Ta Al Ta C Ta Al Ta C Ta Al Ta C Ta Al Ta C Ta Al Ta C Ta Al Ta C Ta Al Ta C Ta Al Ta C Ta Sb Sb Sb Sb Sb Sb Sb Sb Sb Sb Sb Sb Sb Sb Sb Sb Sb Sb Sb Sb Sb Sb Sb Sb Sb Sb Sb Sb Sb Sb Sb Sb Sb Sb Sb Sb Sb Sb Sb Sb Sb Sb Sb Sb Sb Sb Sb Sb Sb Sb Sb Sb Sb Sb Sb Sb", "substrate_atoms": 104, "positions_from_the_learned_potential_A": [[-6.14, -3.55, 6.72], [-4.6, -4.43, 8.94], [-6.14, -5.31, 10.19], [-6.14, -3.54, 11.46], [-4.6, -4.43, 13.68], [-6.13, -3.54, 15.9], [-6.12, -5.32, 17.13], [-4.6, -4.42, 18.42], [-7.67, -0.89, 6.72], [-6.14, -1.77, 8.94], [-7.67, -2.66, 10.19], [-7.67, -0.89, 11.46], [-6.14, -1.77, 13.68], [-7.65, -0.89, 15.88], [-7.67, -2.67, 17.13], [-6.14, -1.78, 18.41], [-9.2, 1.77, 6.72], [-7.67, 0.89, 8.94], [-9.2, -0.0, 10.19], [-9.2, 1.77, 11.46], [-7.67, 0.89, 13.68], [-9.19, 1.78, 15.87], [-9.2, -0.0, 17.08], [-7.68, 0.88, 18.34], [-4.6, -0.89, 6.72], [-3.07, -1.77, 8.94], [-4.6, -2.66, 10.19], [-4.6, -0.89, 11.46], [-3.07, -1.77, 13.68], [-4.6, -0.87, 15.91], [-4.61, -2.65, 17.13], [-3.06, -1.79, 18.36], [-6.14, 1.77, 6.72], [-4.6, 0.89, 8.94], [-6.14, -0.0, 10.19], [-6.14, 1.77, 11.46], [-4.6, 0.89, 13.68], [-6.11, 1.78, 15.91], [-6.13, 0.01, 17.17], [-4.6, 0.87, 18.47], [-7.67, 4.42, 6.72], [-6.14, 3.54, 8.94], [-7.67, 2.66, 10.19], [-7.67, 4.43, 11.46], [-6.14, 3.54, 13.68], [-7.65, 4.42, 15.9], [-7.65, 2.65, 17.16], [-6.15, 3.55, 18.47], [-3.07, 1.77, 6.72], [-1.54, 0.89, 8.94], [-3.07, -0.0, 10.19], [-3.07, 1.77, 11.46], [-1.53, 0.89, 13.68], [-3.09, 1.79, 15.92], [-3.07, 0.01, 17.16], [-1.52, 0.87, 18.35], [-4.6, 4.42, 6.72], [-3.07, 3.54, 8.94], [-4.6, 2.66, 10.19], [-4.6, 4.43, 11.46], [-3.07, 3.54, 13.68], [-4.6, 4.4, 15.92], [-4.6, 2.66, 17.25], [-3.06, 3.55, 18.48], [-6.14, 7.08, 6.72], [-4.6, 6.2, 8.94], [-6.14, 5.31, 10.19], [-6.14, 7.08, 11.46], [-4.6, 6.2, 13.68], [-6.15, 7.07, 15.88], [-6.13, 5.31, 17.17], [-4.59, 6.22, 18.35], [-7.67, -6.2, 6.72], [-9.2, 3.54, 8.94], [-10.74, 2.66, 10.19], [-7.67, -6.2, 11.46], [-9.2, 3.54, 13.68], [-7.67, -6.18, 15.89], [-10.73, 2.66, 17.09], [-9.22, 3.54, 18.35], [-1.53, 4.42, 6.72], [-7.67, -4.43, 8.94], [-1.53, 2.66, 10.19], [-1.53, 4.43, 11.46], [-7.67, -4.43, 13.68], [-1.55, 4.41, 15.9], [-1.54, 2.65, 17.18], [-7.65, -4.44, 18.42], [-3.07, 7.08, 6.72], [-9.2, -1.77, 8.94], [-3.07, 5.31, 10.19], [-3.07, 7.08, 11.46], [-9.2, -1.77, 13.68], [-3.07, 7.07, 15.87], [-3.07, 5.3, 17.16], [-9.19, -1.76, 18.35], [-1.53, -0.89, 6.72], [-3.07, 8.86, 8.94], [-4.6, 7.97, 10.19], [-1.53, -0.89, 11.46], [-3.07, 8.86, 13.68], [-1.55, -0.88, 15.87], [-4.6, 7.97, 17.09], [-3.06, 8.85, 18.34], [-5.07, 7.45, 34.24], [-4.85, 5.05, 32.67], [-2.88, 6.44, 30.23], [-2.66, 4.03, 28.66], [-4.85, 5.04, 26.29], [-2.91, 6.47, 24.59], [-5.1, 7.45, 22.61], [-4.79, 4.96, 20.79], [-6.83, 3.66, 34.24], [-6.61, 1.25, 32.67], [-4.64, 2.64, 30.23], [-4.42, 0.24, 28.66], [-6.61, 1.25, 26.29], [-4.64, 2.64, 24.64], [-6.8, 3.7, 22.55], [-6.55, 1.38, 20.79], [-2.66, 4.04, 34.24], [-2.44, 1.63, 32.67], [-8.14, -4.95, 30.23], [-0.25, 0.62, 28.66], [-2.44, 1.63, 26.29], [-8.14, -4.93, 24.7], [-2.64, 3.99, 22.53], [-2.55, 1.61, 20.79], [-8.58, -0.14, 34.24], [-8.36, -2.54, 32.67], [-6.39, -1.16, 30.23], [-6.17, -3.56, 28.66], [-8.36, -2.55, 26.29], [-6.38, -1.17, 24.71], [-8.57, -0.17, 22.61], [-8.28, -2.74, 20.78], [-4.42, 0.24, 34.24], [-4.2, -2.16, 32.67], [-2.23, -0.78, 30.23], [-5.07, 7.45, 28.66], [-4.2, -2.17, 26.29], [-2.18, -0.77, 24.6], [-4.45, 0.24, 22.54], [-4.4, -2.15, 20.77], [-0.25, 0.62, 34.24], [-3.1, 8.85, 32.67], [-8.8, 2.26, 30.23], [-8.58, -0.14, 28.66], [-3.1, 8.84, 26.29], [-8.81, 2.22, 24.59], [-0.22, 0.64, 22.62], [-3.11, 8.84, 21.06], [-6.17, -3.55, 34.24], [-5.95, -5.96, 32.67], [-7.05, 6.06, 30.23], [-6.83, 3.65, 28.66], [-5.95, -5.96, 26.29], [-7.06, 6.05, 24.71], [-6.16, -3.56, 22.7], [-5.85, -5.78, 20.78]], "relaxed_positions_A": [[-6.14, -3.55, 6.72], [-4.6, -4.43, 8.94], [-6.14, -5.31, 10.19], [-6.14, -3.54, 11.46], [-4.6, -4.43, 13.68], [-6.13, -3.54, 15.92], [-6.12, -5.32, 17.18], [-4.6, -4.42, 18.43], [-7.67, -0.89, 6.72], [-6.14, -1.77, 8.94], [-7.67, -2.66, 10.19], [-7.67, -0.89, 11.46], [-6.14, -1.77, 13.68], [-7.65, -0.89, 15.9], [-7.68, -2.67, 17.18], [-6.15, -1.78, 18.43], [-9.2, 1.77, 6.72], [-7.67, 0.89, 8.94], [-9.2, -0.0, 10.19], [-9.2, 1.77, 11.46], [-7.67, 0.89, 13.68], [-9.19, 1.78, 15.89], [-9.21, -0.0, 17.13], [-7.68, 0.87, 18.36], [-4.6, -0.89, 6.72], [-3.07, -1.77, 8.94], [-4.6, -2.66, 10.19], [-4.6, -0.89, 11.46], [-3.07, -1.77, 13.68], [-4.6, -0.87, 15.92], [-4.61, -2.64, 17.18], [-3.05, -1.79, 18.37], [-6.14, 1.77, 6.72], [-4.6, 0.89, 8.94], [-6.14, -0.0, 10.19], [-6.14, 1.77, 11.46], [-4.6, 0.89, 13.68], [-6.12, 1.78, 15.93], [-6.13, 0.0, 17.19], [-4.6, 0.87, 18.47], [-7.67, 4.42, 6.72], [-6.14, 3.54, 8.94], [-7.67, 2.66, 10.19], [-7.67, 4.43, 11.46], [-6.14, 3.54, 13.68], [-7.66, 4.43, 15.92], [-7.66, 2.65, 17.17], [-6.15, 3.53, 18.47], [-3.07, 1.77, 6.72], [-1.54, 0.89, 8.94], [-3.07, -0.0, 10.19], [-3.07, 1.77, 11.46], [-1.53, 0.89, 13.68], [-3.07, 1.79, 15.93], [-3.08, 0.01, 17.18], [-1.53, 0.87, 18.36], [-4.6, 4.42, 6.72], [-3.07, 3.54, 8.94], [-4.6, 2.66, 10.19], [-4.6, 4.43, 11.46], [-3.07, 3.54, 13.68], [-4.61, 4.42, 15.93], [-4.6, 2.65, 17.24], [-3.08, 3.54, 18.46], [-6.14, 7.08, 6.72], [-4.6, 6.2, 8.94], [-6.14, 5.31, 10.19], [-6.14, 7.08, 11.46], [-4.6, 6.2, 13.68], [-6.15, 7.08, 15.9], [-6.14, 5.3, 17.19], [-4.61, 6.2, 18.36], [-7.67, -6.2, 6.72], [-9.2, 3.54, 8.94], [-10.74, 2.66, 10.19], [-7.67, -6.2, 11.46], [-9.2, 3.54, 13.68], [-7.67, -6.18, 15.91], [-10.74, 2.65, 17.13], [-9.22, 3.53, 18.37], [-1.53, 4.42, 6.72], [-7.67, -4.43, 8.94], [-1.53, 2.66, 10.19], [-1.53, 4.43, 11.46], [-7.67, -4.43, 13.68], [-1.54, 4.42, 15.92], [-1.54, 2.66, 17.2], [-7.66, -4.44, 18.43], [-3.07, 7.08, 6.72], [-9.2, -1.77, 8.94], [-3.07, 5.31, 10.19], [-3.07, 7.08, 11.46], [-9.2, -1.77, 13.68], [-3.07, 7.08, 15.89], [-3.08, 5.3, 17.18], [-9.21, -1.76, 18.37], [-1.53, -0.89, 6.72], [-3.07, 8.86, 8.94], [-4.6, 7.97, 10.19], [-1.53, -0.89, 11.46], [-3.07, 8.86, 13.68], [-1.54, -0.88, 15.89], [-4.6, 7.97, 17.12], [-3.07, 8.85, 18.35], [-5.08, 7.46, 34.36], [-4.86, 5.05, 32.79], [-2.89, 6.44, 30.35], [-2.67, 4.04, 28.77], [-4.86, 5.05, 26.41], [-2.91, 6.46, 24.66], [-5.08, 7.49, 22.69], [-4.74, 5.01, 20.81], [-6.84, 3.66, 34.36], [-6.62, 1.26, 32.79], [-4.65, 2.64, 30.35], [-4.43, 0.24, 28.77], [-6.62, 1.25, 26.41], [-4.64, 2.64, 24.79], [-6.76, 3.75, 22.5], [-6.6, 1.38, 20.8], [-2.67, 4.04, 34.36], [-2.45, 1.64, 32.79], [-8.15, -4.95, 30.35], [-0.26, 0.62, 28.77], [-2.45, 1.63, 26.41], [-8.14, -4.94, 24.81], [-2.61, 3.99, 22.52], [-2.51, 1.6, 20.81], [-8.59, -0.13, 34.36], [-8.37, -2.54, 32.79], [-6.4, -1.15, 30.35], [-6.18, -3.56, 28.77], [-8.37, -2.54, 26.41], [-6.4, -1.17, 24.81], [-8.58, -0.15, 22.69], [-8.25, -2.72, 20.78], [-4.43, 0.24, 34.36], [-4.21, -2.16, 32.79], [-2.24, -0.77, 30.35], [-5.08, 7.45, 28.77], [-4.21, -2.16, 26.41], [-2.2, -0.77, 24.69], [-4.49, 0.28, 22.48], [-4.4, -2.13, 20.77], [-0.26, 0.62, 34.36], [-3.11, 8.85, 32.79], [-8.81, 2.26, 30.35], [-8.59, -0.14, 28.77], [-3.11, 8.84, 26.41], [-8.83, 2.23, 24.68], [-0.22, 0.64, 22.68], [-3.08, 8.85, 21.08], [-6.18, -3.55, 34.36], [-5.96, -5.95, 32.79], [-7.06, 6.06, 30.35], [-6.84, 3.66, 28.77], [-5.96, -5.96, 26.41], [-7.07, 6.06, 24.81], [-6.16, -3.54, 22.72], [-5.83, -5.8, 20.78]], "largest_force_eV_per_A": 0.057}, "notes_on_the_results": {"warnings": ["Sb has few states at its Fermi level, which its faces, strain or doping can therefore move, and it's calculated without spin–orbit coupling."]}, "run_times": ["structure search with the learned potential PET-MAD and D3 (160 atoms): 171 s on 16 vCPUs (Intel Xeon).", "r²SCAN+rVV10 relaxation of a slab in our DFT code, 5 runs (56 to 160 atoms): 43 to 610 s each on 16 vCPUs (AMD EPYC, Intel Xeon).", "r²SCAN+rVV10 single point of a slab in our DFT code, 2 runs (160 atoms): 458 to 570 s each on 60 vCPUs (AMD EPYC, Intel Xeon).", "r²SCAN+rVV10 single point of a slab in our DFT code, 3 runs (56 to 104 atoms): 123 to 409 s each on 16 vCPUs (Intel Xeon)."]}